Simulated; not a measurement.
{"step": "SiHN(CH3)2* → SiN(CH3)2* + H*", "face": "PtSi(011)", "about": "Part of a network of reactions for the thermal atomic layer deposition of PtSi on itself. The slab was cut from the crystal at rev-vdW-DF2's lattice (a = 5.657, b = 3.626, c = 5.967 Å), and is 8.2 Å thick, with its lowest 50% of atoms held and Si outermost. In rev-vdW-DF2 it had the lowest surface energy of 37 endings of 9 low-index faces that aren't polar, each in its smallest cell, at chemical potentials midway between those of the film's equilibria with its two neighbouring solids. In rev-vdW-DF2's tests of this slab with Cl, CO and an adatom, a finer k-mesh than the energies' moved an energy of adsorption by up to 0.02 eV (1.4%), and more held layers by 0.11 eV (9.7%), where the percentages are of those energies' mean size.", "method": "Plane-wave PAW DFT in our DFT code. rev-vdW-DF2 made the structures and vibrations, from starts that learned potentials proposed, and r²SCAN+rVV10, optB88-vdW and RPBE are single points on those structures. optB88-vdW is close kin to rev-vdW-DF2, so their agreement shows little, and RPBE has no dispersion, so it binds large fragments too weakly. A star marks what is adsorbed. Each fragment is alone in its cell on a clean face, where a film that grows is crowded and rough. Energies are electronic, with no zero-point energy unless they say so. The slab is Pt48Si48, with its lowest 48 atoms held, in a cell of 1.58 nm² by 25 Å, with a dipole correction. Its k-mesh is 2×2 shifted for structures and 2×2 shifted for energies, which are extrapolated from a Gaussian smearing of 0.2 eV. Each energy had a search for lower electronic states. rev-vdW-DF2's also tested for a magnet, and the other methods have spin only where it found one. Wavenumbers are with the slab held still, so by the reduced mass the stretch of a bond to one of its atoms is too low, by up to about half where that atom is much the lighter. Reactants and products are each at their lowest found, and apart, from runs that aren't among those timed here. Atoms count as bonded within 1.22 times the sum of their covalent radii plus 0.1 Å, and hollows of different stacking aren't told apart.", "search": "The learned potential PET-MAD began 18 scans and 40 guesses with the bonds half made, and refined the lowest, which it also tried at 24 other places. Another learned potential climbed from 32 copies of the lowest tops. DFT tried 3 of the lowest paths, and a lower one may exist. Moves between sites and conformers are taken to be faster than the step. One calculator jumped between all these structures, which is the likely cause of any warning on its trajectory's energy.", "known_errors": ["Against 15 barriers of small molecules on Ru, Rh, Ir and NiAl, derived from measurements (three are those of functionals that match molecular beams, one of them RPBE), the mean absolute error was 0.41 eV (46% of the mean size) in rev-vdW-DF2, 0.50 (55%) in r²SCAN+rVV10, 0.35 (39%) in optB88-vdW and 0.16 (18%) in RPBE. On average rev-vdW-DF2 put the 7 from the gas 0.56 eV (77%) too low, the 5 splittings on the surface 0.29 eV (31%) too low and the 3 recombinations 0.28 eV (22%) too high. In rev-vdW-DF2, 29 differences between them of over 0.2 eV (0.87 on average) were 58% off, and 86% had the right sign. So rev-vdW-DF2 missed our pass mark (0.2 eV and 25%, with differences under 50% off and 85% right in sign). RPBE met it. Trends between faces are barely tested. No measured case had a halogen, a precursor or a large ligand, or was on Mo or a silicide.", "A random 162 steps were searched again on PET-MAD alone, about three times as hard and from another seed. In rev-vdW-DF2 its top was over 0.1 eV lower (about 14% of a typical barrier) in 24, and that much higher in 11. Only 10 of the lower ones were converged saddles that lead to the products, and those were at most 0.5 eV lower.", "As a test of the program alone, VASP made r²SCAN+rVV10 single points on the same structures for 1099 steps of smaller fragments without spin. Its barriers differed from our DFT code's by a mean 0.004 eV (0.6% of their mean size), and by at most 0.03."], "outcome": "The top is a saddle that was converged on DFT's forces, with a negative curvature along its mode. DFT relaxations from its two sides gave the structures before and after it. Those could stop at 0.05 eV/Å, so either may be a shelf and no true minimum.", "top_above_the_reactants_eV": {"rev-vdW-DF2": 0.47, "r²SCAN+rVV10": 0.64, "optB88-vdW": 0.45, "RPBE": 0.57, "range": "0.19 eV, 36% of their mean size (0.19 eV without RPBE)"}, "reaction_energy_eV": {"rev-vdW-DF2": -0.17, "r²SCAN+rVV10": -0.13, "optB88-vdW": -0.2, "RPBE": -0.16, "range": "0.07 eV, 42% of their mean size (0.07 eV without RPBE)", "signs": "agree"}, "rates": {"about": "By transition-state theory, at kT/h over the highest in free energy of the top and the two sides, with no tunnelling, diffusion or count of equivalent paths. Where two fragments meet, a constant is per site, and is to be multiplied by both coverages. The adsorbate's atoms vibrate harmonically on a rigid slab, with imaginary modes and those under 50 cm⁻¹ raised to that, which understates the entropy of what is loosely bound.", "°C": [200, 300, 400], "forward": {"rev-vdW-DF2_zero_point_change_to_the_top_eV": -0.06, "rev-vdW-DF2_prefactor_over_the_top_at_300_°C_per_s": "9.1e+12", "log10_rate_constant_per_s": {"rev-vdW-DF2": [8.5, 9.4, 9.9], "r²SCAN+rVV10": [6.8, 7.9, 8.7], "optB88-vdW": [8.8, 9.6, 10.1], "RPBE": [7.5, 8.5, 9.2], "range": [2.0, 1.7, 1.4], "range_without_RPBE": [2.0, 1.7, 1.4]}}, "backward": {"rev-vdW-DF2_zero_point_change_to_the_top_eV": -0.03, "rev-vdW-DF2_prefactor_over_the_top_at_300_°C_per_s": "4.3e+12", "log10_rate_constant_per_s": {"rev-vdW-DF2": [6.1, 7.3, 8.1], "r²SCAN+rVV10": [4.8, 6.2, 7.1], "optB88-vdW": [6.1, 7.2, 8.1], "RPBE": [5.2, 6.5, 7.5], "range": [1.3, 1.1, 1.0], "range_without_RPBE": [1.3, 1.1, 1.0]}}}, "in_rev-vdW-DF2": {"apart": {"SiHN(CH3)2*": "N to 1 Si; Si to 1 Pt and 2 Si", "SiN(CH3)2*": "N to 1 Si; Si to 1 Pt and 1 Si", "H*": "H to 1 Si"}, "along_the_path": {"before": {"eV_against_the_top_on_the_structures_mesh": -0.06, "parting_Si10–H11_Å": 1.8, "bonded": "N to 1 Si; Si to 1 Pt and 1 Si; H to 1 Si"}, "top": {"eV_against_the_top_on_the_structures_mesh": 0.0, "parting_Si10–H11_Å": 2.37, "bonded": "N to 1 Si; Si to 1 Pt and 1 Si; H to 1 Si"}, "after": {"eV_against_the_top_on_the_structures_mesh": -0.41, "parting_Si10–H11_Å": 3.87, "bonded": "N to 1 Si; Si to 2 Pt; H to 1 Si"}}, "at_the_top": {"bonds_to_the_slab_Å": {"N5–Si(s)": [1.87], "Si10–Pt(s)": [2.41], "Si10–Si(s)": [2.92], "H11–Si(s)": [1.54]}, "own_bonds_Å": {"C1–N5": 1.49, "N5–C6": 1.49, "N5–Si10": 2.03}, "bader_charge_e": -0.44, "bader_charges_e": {"C1": 0.26, "N5": -1.49, "C6": 0.27, "Si10": 0.93}, "work_function_eV": {"clean": 5.07, "with_it": 4.38}, "d_band_centre_of_the_bonded_atoms_when_clean_eV": -3.52, "largest_move_of_a_slab_atom_Å": 0.14, "wavenumbers_cm-1": "118i 76 110 188 214 234 263 265 279 310 376 445 502 644 865 1001 1069 1092 1145 1206 1385 1410 1420 1427 1439 1447 1822 2922 2927 3000 3002 3009 3027", "structure_Å": "C1 0.00 0.00 2.25; H2 -0.78 0.47 1.64; H3 0.87 0.67 2.28; H4 -0.38 -0.16 3.27; N5 0.38 -1.31 1.66; C6 1.38 -1.99 2.53; H7 1.71 -2.93 2.06; H8 2.26 -1.34 2.66; H9 0.93 -2.20 3.51; Si10 -1.34 -2.38 1.47; H11 -0.22 -4.47 1.45; Si(s) 0.91 -1.23 -0.14; Pt(s) -1.11 -2.45 -0.92; Si(s) -0.24 -4.59 -0.08"}}, "run_times": ["a search for a fragment's poses with the learned potential PET-MAD (107 atoms): 664 s on 16 vCPUs (Intel Xeon).", "a search for a step's saddles with the learned potential PET-MAD (107 atoms): 1,649 s on 16 vCPUs (AMD EPYC).", "rev-vdW-DF2 search for a saddle and its ends in our DFT code, with the learned potential PET-MAD choosing the steps, 2 runs (107 atoms): 673 to 757 s each on 16 vCPUs (AMD EPYC, Intel Xeon).", "rev-vdW-DF2 relaxation of a slab in our DFT code (96 atoms): 43 s on 16 vCPUs (AMD EPYC).", "rev-vdW-DF2 single point on a slab in our DFT code, with a search for lower electronic states, 3 runs (96 to 107 atoms): 25 to 411 s each on 16 vCPUs (AMD EPYC, Intel Xeon).", "r²SCAN+rVV10 single point on a slab in our DFT code, with a search for lower electronic states, 2 runs (96 to 107 atoms): 137 to 366 s each on 16 vCPUs (AMD EPYC, Intel Xeon).", "optB88-vdW single point on a slab in our DFT code, with a search for lower electronic states, 2 runs (96 to 107 atoms): 42 to 50 s each on 16 vCPUs (AMD EPYC).", "RPBE single point on a slab in our DFT code, with a search for lower electronic states, 2 runs (96 to 107 atoms): 25 to 36 s each on 16 vCPUs (AMD EPYC).", "searches for saddles and their ends with a learned potential, and not DFT (107 atoms): 21 s on one shared H100.", "rev-vdW-DF2 force constants of an adsorbate by finite differences in our DFT code, 2 runs (107 atoms): 582 to 806 s each on 16 vCPUs (AMD EPYC)."]}